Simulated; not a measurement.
{"formula": "Fr2NaNiF6", "space_group": "I4/mmm", "property": "magnetic ordering temperature, exchange couplings and magnons", "method": {"name": "r²SCAN+U (U = 2.4 eV on Ni) fit to collinear orders' energies, with a classical Monte Carlo", "program": "The DFT code and UppASD 6.0.2", "known_error": "On oxides and fluorides with a U it was mostly too low, and came within a quarter of the measured ordering temperature for 7 of 9 in our first test but only 1 of 11 in a second, where it gave 0.1 to 2 times the measured one, and it was far too high for a ferromagnetic iodide."}, "notes": ["These values belong to the calculated collinear order, which may well not be the real one, and another order would have others.", "The couplings are from the energies of collinear orders, with the relaxed crystal held. 14 runs were made, in cells of up to 40 atoms. The k-meshes have 16 to 36 points.", "The Curie–Weiss temperature is much rougher than an ordering temperature, and can have the wrong sign where couplings compete.", "A coupling's neighbours are the number of such pairs that an atom of its first site has, on average.", "With the same couplings, quantum spins S would have mean-field and Curie–Weiss temperatures (S + 1)/S times as large as these classical ones.", "With a U the couplings and magnons may still be too strong. Classical spins order too low, which can hide that in the temperature.", "The values leave out spin–orbit coupling.", "The remaining notes are on the crystal's structure and ground state.", "Nearly all the compounds of Fr from which the hull is built are copies of like elements' compounds, so a missing competing phase is likelier than usual.", "In our tests on five chlorides and bromides, the gap in r²SCAN with a U was up to 1.5 eV too narrow. We have tested no fluoride, whose gap may be several eV too narrow.", "With spin–orbit coupling a gap in r²SCAN+U is usually too narrow, so it needn't be nearer the real one than the gap without.", "r²SCAN+U can choose the wrong magnetic order, or give one to a crystal that really has none.", "With a U, an order of the d orbitals can distort a crystal far more than it really does."], "caution": "The crystal's structure or ground state is in some doubt; see the notes after the results.", "values": {"curie_temperature_K": 1.7, "mean_field_temperature_K": 2.2, "curie_weiss_temperature_K": 2.2, "model_keeps_the_order": true, "magnon_bandwidth_meV": 2.4, "spin_wave_stiffness_meV_Å2": 6.9, "exchange_stiffness_pJ_per_m": 0.02, "mean_spins_with_what_they_induce_μB": {"Ni": 1.0}, "chief_couplings": [{"pair": "Ni–Ni", "distance_Å": 6.22, "neighbours": 8, "J_meV": 0.08}, {"pair": "Ni–Ni", "distance_Å": 6.26, "neighbours": 4, "J_meV": 0.0}, {"pair": "Ni–Ni", "distance_Å": 8.74, "neighbours": 2, "J_meV": -0.01}]}, "structure": {"cell": {"a": 6.263, "c": 8.736}, "sites": [["Fr", "4d", 0, 0.5, 0.25], ["Na", "2a", 0, 0, 0], ["Ni", "2b", 0, 0, 0.5], ["F", "4e", 0, 0, 0.2647], ["F", "8h", 0.2929, 0.2929, 0]], "relaxed_in": "r²SCAN+U (U = 2.4 eV on Ni)", "starting_structure": "a guess, made by putting other elements into another crystal's structure, with its cell estimated from like compounds, by learned potentials and a fit to DFT's volumes"}, "ground_state": {"method": "r²SCAN+U", "program": "dft", "energy_above_hull_meV_per_atom": 21, "magnetic_order": "ferromagnetic", "kind_of_order_is_decided_in_this_method": false}, "notes_on_the_results": {"notes": ["They are fitted to E = −Σ J e·e over pairs of unit vectors, so a positive J favours parallel spins. There are 4 couplings, out to 8.9 Å, which take in those of longer bonds. Of the couplings, 1 is too small to tell from none, and taken as none. The fit misses the energies by 0.00 meV per spin, where those energies span 0.60 meV per spin.", "All of one atom's couplings add up to: Ni +0.57 meV.", "In the model this order is stable against every small turn, so no spiral, canting or other order lies lower.", "The magnons are from linear spin-wave theory without anisotropy. Their stiffness is the geometric mean of three principal values that run from 5.9 to 9.4 meV Å².", "The remaining notes are on the crystal's structure and ground state.", "The crystal's relaxation began in space group Fm-3m with 10 atoms in the primitive cell, and didn't keep that symmetry.", "The magnetic order is undecided, since the lowest states are too close to rank with confidence.", "The gap depends on the order: in r²SCAN+U and on the same k-points, another state, with opposed spins and no net moment, has a gap that is 0.08 eV wider."]}, "run_times": {"this_property": ["r²SCAN+U single point, 10 runs (spin-polarised): from 70 s (20 atoms, 36 k-points) to 7.2 min (40 atoms, 16 k-points) on 4 vCPUs (Intel Xeon), summing to 24 min.", "r²SCAN+U single point, 4 runs (40 atoms, spin-polarised): from 50 s (18 k-points) to 91 s (16 k-points) on 16 vCPUs (Intel Xeon), summing to 4.7 min.", "UppASD, classical Heisenberg Monte Carlo temperature scan with the model's ground state and spin waves (1 spin and 7 couplings per cell, supercells of some thousands of spins): 21 s on 16 vCPUs (AMD EPYC).", "Together these used 3.0 vCPU-hours."]}}